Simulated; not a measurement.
{"defect": "interstitial H", "place": "0.3 Å into the Si from interface 1, Si(111) under Si₃N₄", "stack": "Si₃N₄ on Si(111)", "series": ["interstitial H in a stack of Si₃N₄ on Si(111), by its depth at interface 1, Si(111) under Si₃N₄"], "model": "The clean cell has 280 atoms and is 11.5 × 13.3 Å in the plane. It repeats 15 Å of Si and 12 Å of amorphous Si₃N₄, with no vacuum. In the plane the Si has r²SCAN's lattice constant (a = 5.444 Å). The film is one small network of about 2.8 g/cm³, which stands in for the glass. 15% of its atoms are H, which its band edges and permittivity leave out. The channel's atoms with one, two and three bonds to N number 11, 0 and 0 at interface 1, and 11, 0 and 0 at interface 2. The cell has one twofold N atom and one fourfold N atom. The cell is one of 48 networks that were annealed by switching bonds under a model of springs, with 25 H atoms on chosen sorts of site. The learned potential PET-MAD relaxed the lowest, and r²SCAN chose among eight for a low energy, a clean gap, a small field in the channel and a usual density. The cell was aged until 47 anneals and pushes with PET-MAD proposed nothing that r²SCAN put 0.01 eV lower. r²SCAN then relaxed its atoms and its period. A real interface has many local structures, and this is only one.", "method": "Plane-wave PAW DFT in our DFT code, with waves that fade out about a cutoff of 510 eV and end at 561, the one k-point (¼, ¼, ¼) and 0.01 eV of Gaussian smearing. The meta-GGA r²SCAN and the screened hybrid HSE06 each relaxed all the atoms, at a fixed lattice. The learned potential PET-MAD, which knows no charge, relaxed 70 starts near this site and proposed 25 forms. Rough neutral single points, and then the relaxed states' orbitals, suggested which charges could be stable with the Fermi level between about -1.5 and 2.7 eV on HSE06's scale below. No charge past ±4 was tried, nor past ±2 in a cell that differs from the clean one only by an O atom or an added H. r²SCAN relaxed the likeliest forms, and some that were built by rule, with the charge +1, 0 or −1. In each charge that it held, it also relaxed any new form among the lowest two that another learned potential found from those forms and 32 or more distortions. That search had two rounds, whose starts and forms are counted together, repeats included. The second had more and other distortions, and handed up to twice as many forms to r²SCAN. HSE06 relaxed the lowest of them and further starts, with the charge +1, 0 or −1. Each charge's lowest state was then solved again, in every functional, with a free spin and a search for lower electronic states. A charge counts only if it stays at the defect. Its periodic images are removed by this study's own solution of Komsa and Pasquarello's model, with a Gaussian charge and a fitted dipole between layers of calculated permittivity, lined up at the far atoms. As a check, HSE06 relaxed each state again in a cell of twice the area, without that search. A layer's band edges are calculated apart, in the same functional on a k-mesh, and lined up by the potential at its inner atoms. They are the bulk material's, and lack a thin layer's confinement, though a monolayer's are those of the lone sheet. A crystal's have r²SCAN's shift from spin–orbit coupling, which nothing else has, and a glass's lie in the tails of its bands. No energy has vibrations or temperature.", "known_errors": "Against 10 measured levels of dangling bonds at Si and SiC under SiO₂, HSE06 was 0.58 eV off on average (28% of the gap). That failed our check, as it did no better between like cases than predicting no change. On Si its +1/0 levels were on average 0.31 eV too low (28%), and its 0/−1 levels 0.13 eV too high (12%). On SiC those of a C adatom over a second-layer C, which may not be the measured centre, were 2.01 eV too high (62%). Against 46 measured levels of main-group defects in bulk crystals, placed in the middle of such stacks' channels, HSE06 gave a value for 43, and was 0.13 eV off on average (7% of the gap). That missed our marks, but beat predicting no change between like cases. Against 24 measured levels of transition metals placed likewise, HSE06 was 0.18 eV off on average (13% of the gap). That passed our check. Against 9 measured levels in insulators, which are less surely assigned, HSE06 gave a value for 7, and was 0.54 eV off on average (8% of the insulator's calculated gap), mostly too low. That missed our marks, but beat predicting no change between like cases. Against 36 measured valence offsets at insulators, HSE06 was 0.73 eV off on average (36% of their size), mostly too low. That missed our marks, but beat predicting no change between like cases. HSE06's isotropic hyperfine couplings were a median of 22% from 9 measured ones. That missed our marks, but beat predicting no change between like cases. This stack's HSE06 barrier for holes from Si into amorphous Si₃N₄, as a mean over its interfaces, is 0.50 eV (26%) under the median of 5 laboratories' measurements. This stack's HSE06 barrier for electrons from the valence edge of Si into amorphous Si₃N₄, as a mean over its interfaces, is 0.13 eV (4%) under one laboratory's measurement. At the nitride's K centre (a dangling bond on Si with three N behind it), HSE06 had the neutral's spin on that Si, as measured, at 6 of 6 sites, and the measured negative U at 2 of 6 sites (with no value at 1). The mean of its two levels was 1.22 eV too low (27% of the gap). This is no independent check. A 4×4 k-mesh moved r²SCAN's formation energies of seven defects by up to 0.03 eV (about 1%) in a stack on Si that is 12 Å wide, and a Si vacancy's by 0.18 eV (about 5%) in one of 11 Å. The search for forms had one round unless the method says two, and it can miss a lower one, above all in a glass. After one round, a harder search put some charge over 0.1 eV lower in r²SCAN in 18 of 70 random defects, by 0.55 eV on average (19% of those formation energies) and up to 1.3. After two, a third round did so in 8 of 50 others, by 0.47 eV on average (23% of those formation energies) and up to 1.0. A state with fewer than two unpaired electrons had our DFT code's light search for lower electronic states, and its standard one lowered none of 180 such states. In 139 defects, VASP's r²SCAN levels on the same structures differed by 0.02 eV on average (0.8% of the first layer's HSE06 gap).", "notes": ["In charge +1 it lies 2.2 Å into the amorphous Si₃N₄ from interface 1, Si(111) under Si₃N₄.", "At a level outside the gap of Si, one of the two charges would in time give its carrier to those bands. It stays at the defect here, since this thin cell's gap is wider or its own atoms hold it."], "conventions": "Edges, levels and orbitals count from each functional's own valence edge of Si, where that layer comes nearest to the defect. A formation energy has the Fermi level there, and exchanges atoms with H₂ molecules. Atoms keep their numbers in the clean stack. The near atoms' places count from the defect's centre, with z across the layers. Each is at its periodic image nearest that, so a bond may cross the cell's edge. An IAO charge is an atom's charge in our DFT code's intrinsic atomic orbitals. A distortion includes any shift of whole layers against each other, which so small a cell can exaggerate.", "band_edges_eV": {"HSE06": {"Si": {"valence": 0.0, "conduction": 1.13}, "amorphous Si₃N₄": {"valence": -1.49, "conduction": 2.95}}, "HISS": {"Si": {"valence": 0.0, "conduction": 1.41}, "amorphous Si₃N₄": {"valence": -1.77, "conduction": 3.5}}, "TASK": {"Si": {"valence": 0.0, "conduction": 1.0}, "amorphous Si₃N₄": {"valence": -1.39, "conduction": 3.12}}, "r²SCAN": {"Si": {"valence": 0.0, "conduction": 0.76}, "amorphous Si₃N₄": {"valence": -1.16, "conduction": 2.39}}, "G₀W₀ from HSE06, in the bulk crystal, on HSE06's scale, with no like correction to the defect's levels": {"known_error": "G₀W₀'s edges aren't shown to be better than the hybrids'. It has no vertex terms or vibrations, its gap of Si is 1.41 eV, or 26% over the 1.12 measured at room temperature, and a start from r²SCAN made seven crystals' gaps 6 to 15% narrower.", "Si": {"valence": -0.55, "conduction": 0.86}}}, "lowest held charges as the Fermi level rises through the gap of Si": {"HSE06": ["+1"], "HISS": ["+1"], "TASK": ["+1"], "r²SCAN": ["+1"]}, "charge_transition_levels": [{"charges": "+1/0", "eV": {"HSE06": 1.65, "HISS": 1.78, "TASK": 1.22, "r²SCAN": 1.23}, "against Si": {"over the conduction edge": ["HSE06", "HISS", "TASK", "r²SCAN"]}, "in_HSE06": {"both_charges_can_be_the_lowest": false, "mass_weighted_distortion_angstrom_root_u": 8.7, "note": "The two charges differ in their bonds, so the distortion and any relaxation energy include that rebonding, which may have a barrier.", "from the edges of Si, eV": {"over_valence": 1.65, "under_conduction": -0.52}, "from the edges of amorphous Si₃N₄, eV": {"over_valence": 3.14, "under_conduction": 1.3}, "at the fixed atoms of charge 0": {"vertical_level_eV": 0.51, "relaxation_energy_eV": 1.14}, "eV in a cell of twice the area": 1.59}}, {"charges": "+1/−1", "eV": {"HSE06": 1.49, "HISS": 1.72, "TASK": 1.21, "r²SCAN": 1.15}, "against Si": {"over the conduction edge": ["HSE06", "HISS", "TASK", "r²SCAN"]}, "in_HSE06": {"both_charges_can_be_the_lowest": true, "mass_weighted_distortion_angstrom_root_u": 9.7, "note": "The two charges differ in their bonds, so the distortion and any relaxation energy include that rebonding, which may have a barrier.", "from the edges of Si, eV": {"over_valence": 1.49, "under_conduction": -0.36}, "from the edges of amorphous Si₃N₄, eV": {"over_valence": 2.98, "under_conduction": 1.47}, "eV in a cell of twice the area": 1.46}}, {"charges": "0/−1", "eV": {"HSE06": 1.32, "HISS": 1.67, "TASK": 1.19, "r²SCAN": 1.07}, "against Si": {"over the conduction edge": ["HSE06", "HISS", "TASK", "r²SCAN"]}, "in_HSE06": {"both_charges_can_be_the_lowest": false, "mass_weighted_distortion_angstrom_root_u": 2.3, "from the edges of Si, eV": {"over_valence": 1.32, "under_conduction": -0.2}, "from the edges of amorphous Si₃N₄, eV": {"over_valence": 2.81, "under_conduction": 1.63}, "at the fixed atoms of charge −1": {"vertical_level_eV": 1.1, "relaxation_energy_eV": 0.22}, "eV in a cell of twice the area": 1.33}}], "U = E(q+1) + E(q−1) − 2E(q), in eV, by q": {"0": {"HSE06": -0.33, "HISS": -0.11, "TASK": -0.03, "r²SCAN": -0.17}}, "charge_states": [{"charge": "+1", "formation_energy_eV": {"HSE06": -0.67, "HISS": -0.85, "r²SCAN": -0.32}, "in_HSE06": {"net_spin_moment_mu_B": 0, "atoms": [{"atom": "H281", "bonds_angstrom": {"N250": 1.014}, "iao_charge": 0.31}, {"atom": "Si206", "bonds_angstrom": {"N269": 1.719, "N228": 1.738, "N235": 1.755, "N149": 1.88}, "bond_angles_degrees": [83.8, 100.9, 104.8, 115.9, 119.8, 129.0], "iao_charge": 1.45, "iao_charge_in_the_clean_stack": 1.46}, {"atom": "N250", "bonds_angstrom": {"H281": 1.014, "Si201": 1.709, "Si211": 1.718}, "bond_angles_degrees": [103.3, 107.4, 146.5], "iao_charge": -1.02, "iao_charge_in_the_clean_stack": -1.14}], "new_bonds_angstrom": {"N149–Si206": 1.88, "N250–H281": 1.01}, "broken_bonds_angstrom": {"Si206–N250": 2.57}, "largest_move_of_a_host_atom_angstrom": {"within 5 Å": 0.61, "beyond": 0.31}, "included_correction_for_periodic_images_eV": 0.1, "near_atoms_angstrom": {"Si115": [1.12, -0.56, -0.28], "Si98": [-0.93, 0.68, -0.92], "H150": [-1.26, 0.37, 1.25], "N228": [1.33, -1.32, 1.35], "N149": [-1.05, 0.38, 2.25], "Si206": [0.09, -1.09, 2.54], "Si119": [-0.73, 3.0, -0.17], "Si107": [0.97, -2.63, -1.34], "Si110": [-3.08, -0.4, -0.21], "Si97": [2.86, 0.94, -0.97], "N227": [-0.2, 3.04, 1.52], "Si86": [-0.96, 0.71, -3.39], "N167": [2.03, 1.75, 2.49], "N235": [-1.41, -1.97, 2.76], "Si175": [-1.14, 2.16, 2.74], "Si194": [-2.53, -0.53, 2.87], "N269": [1.03, -0.65, 3.91], "Si211": [2.49, -2.48, 2.15], "H281": [0.79, -3.9, 2.48], "N250": [1.3, -3.28, 3.1], "Si201": [0.83, -3.8, 4.66]}}, "change of HSE06's formation energy in a cell of twice the area, eV": 0.01, "higher_forms_without_the_electronic_search": {"r²SCAN": [{"eV_higher": 0.29, "net_spin_moment_mu_B": 0, "new_bonds_angstrom": {"N127–H281": 1.03}}, {"eV_higher": 0.63, "net_spin_moment_mu_B": 0, "new_bonds_angstrom": {"Si98–H281": 1.66, "Si115–H281": 1.67}, "broken_bonds_angstrom": {"Si98–Si115": 3.26}}, {"eV_higher": 0.77, "net_spin_moment_mu_B": 0, "new_bonds_angstrom": {"N231–H281": 1.04}}, {"eV_higher": 2.21, "net_spin_moment_mu_B": 0, "new_bonds_angstrom": {"Si113–H281": 1.48}, "broken_bonds_angstrom": {"Si103–Si113": 3.35}}]}}, {"charge": "0", "formation_energy_eV": {"HSE06": 0.98, "HISS": 0.93, "r²SCAN": 0.91}, "in_HSE06": {"net_spin_moment_mu_B": 1, "atoms": [{"atom": "H281", "bonds_angstrom": {"Si115": 1.506}, "iao_charge": -0.14}, {"atom": "Si98", "bonds_angstrom": {"Si86": 2.379, "Si119": 2.395, "Si110": 2.423}, "bond_angles_degrees": [115.7, 116.3, 125.0], "iao_charge": -0.15, "iao_charge_in_the_clean_stack": -0.13}, {"atom": "Si115", "bonds_angstrom": {"H281": 1.506, "N228": 1.741, "Si107": 2.325, "Si97": 2.375}, "bond_angles_degrees": [94.4, 105.9, 106.7, 107.1, 119.2, 122.2], "iao_charge": 0.58, "iao_charge_in_the_clean_stack": 0.45}], "new_bonds_angstrom": {"Si115–H281": 1.51}, "broken_bonds_angstrom": {"Si98–Si115": 3.46}, "largest_move_of_a_host_atom_angstrom": {"within 5 Å": 0.74, "beyond": 0.11}, "hirshfeld_spins": {"Si98": 0.41, "Si115": 0.06}, "hyperfine_couplings_MHz": [{"atom": "Si98", "isotope": "Si-29", "isotropic": -99.9, "principal_values": [-219.2, -40.7, -39.9]}, {"atom": "Si115", "isotope": "Si-29", "isotropic": -127.6, "principal_values": [-143.0, -120.6, -119.3]}, {"atom": "Si77", "isotope": "Si-29", "isotropic": -40.7, "principal_values": [-46.0, -38.8, -37.2]}, {"atom": "Si102", "isotope": "Si-29", "isotropic": -24.2, "principal_values": [-26.6, -23.8, -22.1]}], "localised_orbitals": [{"eV": 0.57, "spin": "up", "filling": 1.0, "share_on_the_near_atoms": 0.59, "largest_shares": {"Si98": 0.33, "H281": 0.08}}], "included_correction_for_periodic_images_eV": 0.0, "near_atoms_angstrom": {"H281": [0.0, 0.0, 0.0], "Si115": [1.34, -0.69, -0.1], "H150": [-1.24, 0.48, 1.25], "Si98": [-1.5, 1.02, -1.12], "N228": [1.6, -1.49, 1.42], "N149": [-1.24, 0.59, 2.26], "Si107": [1.0, -2.66, -1.29], "Si97": [2.84, 0.94, -0.95], "Si110": [-3.17, -0.45, -0.18], "Si119": [-0.81, 3.11, -0.17], "Si206": [0.44, -1.69, 2.71], "N167": [1.88, 1.72, 2.33], "N227": [-0.31, 3.14, 1.51], "N235": [-1.29, -2.0, 2.75], "Si86": [-1.03, 0.74, -3.44], "Si194": [-2.42, -0.52, 2.85], "Si175": [-1.29, 2.26, 2.74]}}, "change of HSE06's formation energy in a cell of twice the area, eV": -0.05, "higher_forms_without_the_electronic_search": {"r²SCAN": [{"eV_higher": 0.86, "net_spin_moment_mu_B": 1, "new_bonds_angstrom": {"Si113–H281": 1.5}, "broken_bonds_angstrom": {"Si103–Si113": 2.96}}, {"eV_higher": 1.28, "net_spin_moment_mu_B": 1, "new_bonds_angstrom": {"H121–H281": 0.76, "Si211–N220": 1.88}, "broken_bonds_angstrom": {"Si118–H121": 2.31, "Si211–N228": 3.04}}]}}, {"charge": "−1", "formation_energy_eV": {"HSE06": 2.3, "HISS": 2.59, "r²SCAN": 1.98}, "in_HSE06": {"net_spin_moment_mu_B": 0, "atoms": [{"atom": "H281", "bonds_angstrom": {"Si115": 1.477}, "iao_charge": -0.14}, {"atom": "Si98", "bonds_angstrom": {"Si86": 2.38, "Si119": 2.389, "Si110": 2.42}, "bond_angles_degrees": [115.5, 116.8, 126.1], "iao_charge": -0.31, "iao_charge_in_the_clean_stack": -0.13}, {"atom": "Si115", "bonds_angstrom": {"H281": 1.477, "N228": 1.752, "Si107": 2.327, "Si97": 2.371}, "bond_angles_degrees": [93.7, 105.2, 108.5, 108.6, 118.2, 121.1], "iao_charge": 0.56, "iao_charge_in_the_clean_stack": 0.45}], "new_bonds_angstrom": {"Si115–H281": 1.48}, "broken_bonds_angstrom": {"Si98–Si115": 3.82}, "largest_move_of_a_host_atom_angstrom": {"within 5 Å": 1.15, "beyond": 0.08}, "localised_orbitals": [{"eV": 1.09, "spin": "both", "filling": 1.0, "share_on_the_near_atoms": 0.47, "largest_shares": {"Si98": 0.27, "Si86": 0.05}}], "included_correction_for_periodic_images_eV": 0.07, "near_atoms_angstrom": {"H281": [-0.03, -0.03, 0.07], "Si115": [1.29, -0.67, -0.1], "H150": [-1.27, 0.5, 1.24], "Si98": [-1.82, 1.23, -1.24], "N228": [1.6, -1.49, 1.42], "N149": [-1.26, 0.59, 2.25], "Si107": [1.0, -2.65, -1.29], "Si97": [2.81, 0.94, -0.95], "Si110": [-3.18, -0.46, -0.17], "Si206": [0.45, -1.69, 2.7], "Si119": [-0.81, 3.11, -0.17], "N167": [1.89, 1.72, 2.34], "N227": [-0.3, 3.15, 1.52], "Si86": [-1.0, 0.73, -3.41], "N235": [-1.29, -2.0, 2.76], "Si194": [-2.42, -0.52, 2.84], "Si175": [-1.29, 2.27, 2.74]}}, "change of HSE06's formation energy in a cell of twice the area, eV": -0.04, "higher_forms_without_the_electronic_search": {"HSE06": [{"eV_higher": 0.06, "net_spin_moment_mu_B": 0, "new_bonds_angstrom": {"Si115–H281": 1.68, "Si206–H281": 1.74}}], "r²SCAN": [{"eV_higher": 0.23, "net_spin_moment_mu_B": 0, "new_bonds_angstrom": {"H121–H281": 0.75}, "broken_bonds_angstrom": {"Si118–H121": 2.53}}, {"eV_higher": 0.58, "net_spin_moment_mu_B": 0, "new_bonds_angstrom": {"H128–H281": 0.75}, "broken_bonds_angstrom": {"N127–H128": 2.72}}, {"eV_higher": 0.98, "net_spin_moment_mu_B": 0, "new_bonds_angstrom": {"Si186–H281": 1.68, "Si200–H281": 1.63}}, {"eV_higher": 1.05, "net_spin_moment_mu_B": 0, "new_bonds_angstrom": {"Si211–H281": 1.6}}]}}], "agreement_of_the_functionals": {"formation_energies_of_one_sign": "3 of 3"}, "run_times": ["r²SCAN relaxation in our DFT code, 33 runs (280 to 281 atoms): 68 to 1,041 s each on 16 vCPUs (AMD EPYC, Intel Xeon).", "search of the defect's forms with the learned potential PET-MAD, 2 runs (281 atoms): 715 to 992 s each on 16 vCPUs (AMD EPYC).", "r²SCAN single point with a search for lower states in our DFT code, 6 runs (280 to 281 atoms): 104 to 361 s each on 16 vCPUs (AMD EPYC, Intel Xeon).", "r²SCAN rough single points on the proposed forms in our DFT code, 7 runs (281 atoms): 18 to 172 s each on 16 vCPUs (AMD EPYC, Intel Xeon).", "relaxations with a learned potential, and not DFT, 6 runs (281 atoms): 7 to 17 s each on one shared H100.", "HSE06 relaxation in our DFT code, 5 runs (280 to 281 atoms): 313 to 2,809 s each on 16 vCPUs (AMD EPYC, Intel Xeon, Intel Xeon 6975P-C).", "HSE06 single point with a search for lower states in our DFT code (280 atoms): 31 s on one H200.", "HSE06 single point with a search for lower states in our DFT code, 5 runs (281 atoms): 31 to 41 s each on one H100.", "HISS single point with a search for lower states in our DFT code, 3 runs (281 atoms): 47 to 48 s each on one H100.", "HISS single point with a search for lower states in our DFT code (280 atoms): 64 s on one H200.", "TASK single point with a search for lower states in our DFT code, 3 runs (281 atoms): 11 to 14 s each on one H100.", "TASK single point with a search for lower states in our DFT code (280 atoms): 109 s on 16 vCPUs (AMD EPYC).", "r²SCAN relaxation in our DFT code (280 atoms): 25 s on one H100.", "HSE06 relaxation in our DFT code (560 atoms): 37 s on one H200.", "HSE06 relaxation in our DFT code, 3 runs (561 atoms): 45 to 76 s each on one H100."]}